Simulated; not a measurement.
{"defect": "a vacancy of Ga", "passivant": "H", "place": "4.2 Å into the Al₀.₂₅Ga₀.₇₅N from interface 1, the Ga face, (0001), of GaN under Al₀.₂₅Ga₀.₇₅N", "stack": "Al₀.₂₅Ga₀.₇₅N on GaN(0001)", "series": ["H at one Ga vacancy (at Ga223, a vacancy of Ga) in a stack of Al₀.₂₅Ga₀.₇₅N on GaN(0001), by the number of passivating atoms"], "model": "The clean cell has 320 atoms and is 12.7 × 11.0 Å in the plane. It repeats 13 Å of GaN and 13 Å of Al₀.₂₅Ga₀.₇₅N, with no vacuum. The cell is a coherent (0001) superlattice of 13 Å of GaN and 13 Å of Al₀.₂₅Ga₀.₇₅N, with GaN's r²SCAN lattice constant in the plane (a = 3.184 Å). The Al₀.₂₅Ga₀.₇₅N is stretched by 0.7%. An alloy is ordered, so that each site's four neighbours have their sublattice's mean composition, and its band edges differ somewhat from a random one's. The stack has no carriers to screen its interfaces' polarisation charges, so each layer has a field, and there is no electron gas. It was built from the ideal lattices, and r²SCAN relaxed its atoms and its period.", "method": "Plane-wave PAW DFT in our DFT code, with waves that fade out about a cutoff of 510 eV and end at 561, the one k-point (¼, ¼, ¼) and 0.01 eV of Gaussian smearing. The meta-GGA r²SCAN and the screened hybrid HSE06 each relaxed all the atoms, at a fixed lattice. The learned potential PET-MAD, which knows no charge, relaxed 86 starts of the bare defect and 46 with the passivant, and proposed their forms. Rough neutral single points, and then the relaxed states' orbitals, suggested which charges could be stable with the Fermi level between about -0.2 and 3.5 eV on HSE06's scale below. No charge past ±4 was tried, nor past ±2 in a cell that differs from the clean one only by an O atom or an added H. r²SCAN relaxed the likeliest forms, and any that were built by rule, with the charge +4, +3, +2, +1, 0, −1, −2 or −3 when bare and +4, +3, +2, +1, 0, −1 or −2 with the passivant. In each charge that the bare defect or the passivated one held, it also relaxed any new form among the lowest two that another learned potential found from those forms and 32 or more distortions. For the bare and the passivated defect that search had two rounds, whose starts and forms are counted together, repeats included. The second had more and other distortions, and handed up to twice as many forms to r²SCAN. HSE06 relaxed the lowest of them, and further starts. Each charge's lowest state was then solved again with a free spin and a search for lower electronic states. A charge counts only if it stays at the defect, and its periodic images are removed by this study's own solution of Komsa and Pasquarello's model for layered dielectrics. The single points are only of the charges that HSE06 holds. So small a cell can't show a shallow level. A layer's band edges are calculated apart, in the same functional on a k-mesh, and lined up by the potential at its inner atoms. They are the bulk material's, and lack a thin layer's confinement, though a monolayer's are those of the lone sheet. A crystal's have r²SCAN's shift from spin–orbit coupling, which nothing else has, and a glass's lie in the tails of its bands. No energy has vibrations or temperature.", "known_errors": "Against 10 measured activation energies of H₂'s reaction with dangling bonds and of the H's loss, with zero-point terms, HSE06 was 0.35 eV off on average (16% of their size). That missed our marks, but beat predicting no change between like cases. The others' mean misses were: HISS 0.36 eV (17%), r²SCAN 0.39 eV (18%). At the Si and Ge of a channel, its barriers counted from H₂ in the gas were on average 0.33 eV too low (21%), and its energies to free an H atom 0.48 eV too high (18%). Some of the measured barriers count from H₂ dissolved in the oxide, which could move that first error by 0.1 eV (6%) either way. Those are all in Si, SiGe, SiC or SiO₂, and no other material's, passivant's or step's energy was checked. r²SCAN's anharmonic X–H stretches were on average 2.6% from 12 measured ones, some of them on free surfaces. That failed our check, as it did no better between like cases than predicting no change. Against 10 measured levels of dangling bonds at Si and SiC under SiO₂, HSE06 was 0.58 eV off on average (28% of the gap). That failed our check, as it did no better between like cases than predicting no change. On Si its +1/0 levels were on average 0.31 eV too low (28%), and its 0/−1 levels 0.13 eV too high (12%). On SiC those of a C adatom over a second-layer C, which may not be the measured centre, were 2.01 eV too high (62%). Against 46 measured levels of main-group defects in bulk crystals, placed in the middle of such stacks' channels, HSE06 gave a value for 43, and was 0.13 eV off on average (7% of the gap). That missed our marks, but beat predicting no change between like cases. Against 24 measured levels of transition metals placed likewise, HSE06 was 0.18 eV off on average (13% of the gap). That passed our check. Against 7 measured valence offsets of heterojunctions, HSE06 was 0.12 eV off on average (23% of their size). That missed our marks, but beat predicting no change between like cases. HSE06's isotropic hyperfine couplings were a median of 22% from 9 measured ones. That missed our marks, but beat predicting no change between like cases. A 4×4 k-mesh moved r²SCAN's formation energies of seven defects by up to 0.03 eV (about 1%) in a stack on Si that is 12 Å wide, and a Si vacancy's by 0.18 eV (about 5%) in one of 11 Å. The search for forms had one round unless the method says two, and it can miss a lower one, above all in a glass. After one round, a harder search put some charge over 0.1 eV lower in r²SCAN in 18 of 70 random defects, by 0.55 eV on average (19% of those formation energies) and up to 1.3. After two, a third round did so in 8 of 50 others, by 0.47 eV on average (23% of those formation energies) and up to 1.0. A state with fewer than two unpaired electrons had our DFT code's light search for lower electronic states, and its standard one lowered none of 180 such states. In 139 defects, VASP's r²SCAN levels on the same structures differed by 0.02 eV on average (0.8% of the first layer's HSE06 gap). In 73 cases drawn at random, a wider search from another seed found a passivated form over 0.1 eV lower in r²SCAN for 21, by up to 3.44 eV (74% of its binding energy). In 69 cases, VASP's r²SCAN binding energy on the same structures differed by 0.03 eV on average (0.5%).", "notes": ["The lone interstitial: In HSE06's charge +1 it brings the new bonds N166–Ga214, Ga214–H321 and N230–H321. In HSE06's charge −1 it brings the new bonds Al210–H321, Ga214–H321 and Ga218–H321.", "Bare: In HSE06's charge +4, +3 and +2 a neighbouring N has moved into the vacant site and left its own, which makes another defect. So a level between such a charge and another joins two different defects.", "Bare: HSE06's charge +1 has opposed spins, and is a broken-symmetry state.", "With the passivant: In HSE06's charge +4, +3 and +2 a neighbouring N has moved into the vacant site and left its own, which makes another defect. So a level between such a charge and another joins two different defects.", "With the passivant: HSE06's charge +1 has opposed spins, and is a broken-symmetry state.", "With the passivant: At a level outside the gap of GaN, one of the two charges would in time give its carrier to those bands. It stays at the defect here, since this thin cell's gap is wider or its own atoms hold it."], "conventions": "Edges, levels and orbitals count from each functional's own valence edge of GaN, where that layer comes nearest to the bare defect, though a lone interstitial inside that layer counts from the edge at its own place. A built-in field makes that edge vary with depth, which moves any energy that changes the charge. A binding energy is what it takes to remove the passivant, and a reaction energy is negative where passivation gives energy off. An energy at an edge or at mid-gap has the Fermi level there in GaN, and each defect in its lowest held charge. Atoms keep their numbers in the clean stack, added ones follow those, and z runs across the layers. Each near atom is at its periodic image nearest the defect, so a bond may cross the cell's edge. An IAO charge is an atom's charge in our DFT code's intrinsic atomic orbitals.", "band_edges_eV": {"HSE06": {"GaN": {"valence": 0.0, "conduction": 3.21}, "Al₀.₂₅Ga₀.₇₅N": {"valence": -0.18, "conduction": 3.54}}, "HISS": {"GaN": {"valence": 0.0, "conduction": 4.06}, "Al₀.₂₅Ga₀.₇₅N": {"valence": -0.2, "conduction": 4.4}}, "TASK": {"GaN": {"valence": 0.0, "conduction": 3.11}, "Al₀.₂₅Ga₀.₇₅N": {"valence": -0.18, "conduction": 3.49}}, "r²SCAN": {"GaN": {"valence": 0.0, "conduction": 2.36}, "Al₀.₂₅Ga₀.₇₅N": {"valence": -0.17, "conduction": 2.72}}, "G₀W₀ from HSE06, in the bulk crystal, on HSE06's scale, with no like correction to the defect's levels": {"known_error": "G₀W₀'s edges aren't shown to be better than the hybrids'. It has no vertex terms or vibrations, its gap of Si is 1.41 eV, or 26% over the 1.12 measured at room temperature, and a start from r²SCAN made seven crystals' gaps 6 to 15% narrower.", "GaN": {"valence": -0.8, "conduction": 3.11}, "Al₀.₂₅Ga₀.₇₅N": {"valence": -1.01, "conduction": 3.47}}}, "binding_energy_eV": {"against a free H atom": {"with both in charge +4": {"HSE06": 4.63, "HISS": 4.66, "r²SCAN": 4.55}, "with both in charge +3": {"HSE06": 4.13, "HISS": 4.27, "r²SCAN": 4.15}, "with both in charge +2": {"HSE06": 3.86, "HISS": 3.84, "r²SCAN": 3.89}, "with both in charge +1": {"HSE06": 4.79, "HISS": 4.79, "r²SCAN": 4.75}, "with both in charge 0": {"HSE06": 4.82, "HISS": 5.03, "r²SCAN": 4.72}, "with both in charge −1": {"HSE06": 4.95, "HISS": 5.01, "r²SCAN": 4.83}, "with both in charge −2": {"HSE06": 5.03, "HISS": 5.05, "r²SCAN": 4.93}, "at the valence edge": {"HSE06": 4.63, "HISS": 4.66, "r²SCAN": 4.62}, "at mid-gap": {"HSE06": 4.95, "HISS": 5.01, "r²SCAN": 4.83}, "at the conduction edge": {"HSE06": 4.0, "HISS": 3.67, "r²SCAN": 4.26}}, "against interstitial H, as found at one place 5.0 Å into the Al₀.₂₅Ga₀.₇₅N": {"at the valence edge, where HSE06 gives that the charge +1": {"HSE06": 1.68, "r²SCAN": 2.2}, "at mid-gap, where HSE06 gives that the charge +1": {"HSE06": 3.6, "r²SCAN": 3.6}, "at the conduction edge, where HSE06 gives that the charge −1": {"HSE06": 3.49, "r²SCAN": 3.93}}}, "reaction_energy_at_mid-gap_eV": {"exchanging atoms with H₂ molecules": {"HSE06": -2.68, "HISS": -2.75, "r²SCAN": -2.5}}, "effect on the gap of GaN": {"bare, it has a deep level in the gap, though the search didn't reach charge +5, which may be lower; with the passivant, it has a deep level in the gap": ["HSE06", "HISS", "TASK", "r²SCAN"]}, "lowest_held_charges_as_the_Fermi_level_rises_through_that_gap": {"bare": {"HSE06": ["+4", "+3", "0", "−1", "−2", "−3"], "HISS": ["+4", "+3", "+1", "0", "−1", "−2", "−3"], "TASK": ["+3", "0", "−1", "−2", "−3"], "r²SCAN": ["+3", "0", "−1", "−2", "−3"]}, "passivated": {"HSE06": ["+4", "+1", "0", "−1", "−2"], "HISS": ["+4", "+1", "0", "−1", "−2"], "TASK": ["+1", "0", "−1", "−2"], "r²SCAN": ["+1", "0", "−1", "−2"]}}, "charge_transition_levels_eV": {"bare": {"+4/+3": {"HSE06": 0.07, "HISS": 0.52, "TASK": -0.47, "r²SCAN": -0.43}, "+3/+2, which are never the lowest together in HSE06": {"HSE06": 1.06, "HISS": 1.39, "TASK": 0.53, "r²SCAN": 0.45}, "+3/0": {"HSE06": 0.81, "HISS": 1.07, "TASK": 0.08, "r²SCAN": 0.05}, "+2/+1, which are never the lowest together in HSE06": {"HSE06": 0.67, "HISS": 0.39, "TASK": -0.31, "r²SCAN": -0.31}, "+1/0, which are never the lowest together in HSE06": {"HSE06": 0.69, "HISS": 1.43, "TASK": 0.02, "r²SCAN": 0.02}, "0/−1": {"HSE06": 1.4, "HISS": 1.69, "TASK": 0.88, "r²SCAN": 0.94}, "−1/−2": {"HSE06": 1.76, "HISS": 2.2, "TASK": 1.27, "r²SCAN": 1.31}, "−2/−3": {"HSE06": 2.18, "HISS": 2.67, "TASK": 1.68, "r²SCAN": 1.69}}, "passivated": {"+4/+3, which are never the lowest together in HSE06": {"HSE06": 0.57, "HISS": 0.91, "TASK": 0.03, "r²SCAN": -0.03}, "+4/+1": {"HSE06": 0.54, "HISS": 0.72, "TASK": -0.19, "r²SCAN": -0.17}, "+3/+2, which are never the lowest together in HSE06": {"HSE06": 1.32, "HISS": 1.83, "TASK": 0.82, "r²SCAN": 0.71}, "+2/+1, which are never the lowest together in HSE06": {"HSE06": -0.26, "HISS": -0.56, "TASK": -1.42, "r²SCAN": -1.18}, "+1/0": {"HSE06": 0.67, "HISS": 1.19, "TASK": 0.06, "r²SCAN": 0.06}, "0/−1": {"HSE06": 1.28, "HISS": 1.71, "TASK": 0.76, "r²SCAN": 0.82}, "−1/−2": {"HSE06": 1.68, "HISS": 2.16, "TASK": 1.18, "r²SCAN": 1.21}}}, "agreement_of_the_functionals": {"spread_of_the_binding_energy_at_mid-gap": "0.18 eV, or 4% of HSE06's binding energy", "all_give_the_reaction_with_the_elements_one_sign": true}, "bare_at_mid-gap_in_HSE06": [{"charge": "−1", "net_spin_moment_mu_B": 2, "atoms": [{"atom": "N195", "bonds_angstrom": {"Al179": 1.888, "Ga215": 1.924, "Ga219": 1.926}, "bond_angles_degrees": [116.1, 116.2, 116.3], "iao_charge": -0.64, "iao_charge_in_the_clean_stack": -0.91}, {"atom": "N204", "bonds_angstrom": {"Al212": 1.808, "Ga216": 1.865, "Ga188": 1.871}, "bond_angles_degrees": [109.5, 113.1, 117.0], "iao_charge": -0.97, "iao_charge_in_the_clean_stack": -0.91}, {"atom": "N198", "bonds_angstrom": {"Al210": 1.807, "Ga218": 1.867, "Ga182": 1.872}, "bond_angles_degrees": [109.4, 113.2, 116.9], "iao_charge": -0.97, "iao_charge_in_the_clean_stack": -0.91}, {"atom": "N239", "bonds_angstrom": {"Al243": 1.886, "Ga246": 1.934, "Ga252": 1.934}, "bond_angles_degrees": [115.7, 117.6, 117.6], "iao_charge": -0.64, "iao_charge_in_the_clean_stack": -0.91}], "distances_across_the_defect_angstrom": {"N198–N239": 3.47, "N204–N239": 3.47, "N195–N198": 3.5, "N195–N204": 3.51, "N204–N198": 3.52, "N195–N239": 3.59}, "largest_move_of_a_host_atom_angstrom": {"within 5 Å": 0.25, "beyond": 0.02}, "hirshfeld_spins": {"N195": 0.73, "N239": 0.72}, "hyperfine_couplings_MHz": [{"atom": "N195", "isotope": "N-14", "isotropic": 17.3, "principal_values": [-1.8, -1.7, 55.2]}, {"atom": "N239", "isotope": "N-14", "isotropic": 17.3, "principal_values": [-1.6, -1.5, 55.1]}, {"atom": "N198", "isotope": "N-14", "isotropic": 3.9, "principal_values": [1.9, 2.1, 7.7]}, {"atom": "N204", "isotope": "N-14", "isotropic": 3.9, "principal_values": [1.8, 2.1, 7.6]}], "localised_orbitals": [{"eV": 0.48, "spin": "up", "filling": 1.0, "share_on_the_near_atoms": 0.72, "largest_shares": {"N204": 0.29, "N198": 0.29}}, {"eV": 0.5, "spin": "down", "filling": 1.0, "share_on_the_near_atoms": 0.74, "largest_shares": {"N198": 0.27, "N204": 0.26, "N239": 0.05, "N195": 0.05}}, {"eV": 0.82, "spin": "up", "filling": 1.0, "share_on_the_near_atoms": 0.78, "largest_shares": {"N204": 0.33, "N198": 0.33}}, {"eV": 1.11, "spin": "down", "filling": 1.0, "share_on_the_near_atoms": 0.8, "largest_shares": {"N204": 0.34, "N198": 0.34}}, {"eV": 2.22, "spin": "down", "filling": 0.0, "share_on_the_near_atoms": 0.82, "largest_shares": {"N239": 0.38, "N195": 0.23, "N198": 0.06, "N204": 0.06}}, {"eV": 2.5, "spin": "down", "filling": 0.0, "share_on_the_near_atoms": 0.83, "largest_shares": {"N195": 0.44, "N239": 0.28}}], "included_correction_for_periodic_images_eV": 0.1}], "passivated_in_HSE06": [{"charge": "+4", "net_spin_moment_mu_B": 0, "atoms": [{"atom": "H321", "bonds_angstrom": {"N198": 1.015}, "iao_charge": 0.28}, {"atom": "N195", "bonds_angstrom": {"N239": 1.263, "N204": 1.39}, "bond_angles_degrees": [121.3], "iao_charge": 0.05, "iao_charge_in_the_clean_stack": -0.91}, {"atom": "N204", "bonds_angstrom": {"N195": 1.39, "Al212": 1.994, "Ga216": 2.081, "Ga188": 2.168}, "bond_angles_degrees": [98.6, 100.3, 103.6, 109.3, 118.9, 124.4], "iao_charge": -0.56, "iao_charge_in_the_clean_stack": -0.91}, {"atom": "N198", "bonds_angstrom": {"H321": 1.015, "Al210": 1.881, "Ga218": 1.952, "Ga182": 1.965}, "bond_angles_degrees": [102.8, 105.7, 108.7, 110.2, 112.6, 115.8], "iao_charge": -0.88, "iao_charge_in_the_clean_stack": -0.91}, {"atom": "N239", "bonds_angstrom": {"N195": 1.263, "Ga252": 2.032, "Al243": 2.083}, "bond_angles_degrees": [111.4, 117.0, 118.5], "iao_charge": -0.38, "iao_charge_in_the_clean_stack": -0.91}, {"atom": "Al179", "bonds_angstrom": {"N167": 1.84, "N175": 1.842, "N171": 1.843, "N131": 2.227}, "bond_angles_degrees": [94.5, 94.6, 94.6, 118.8, 119.4, 119.9], "iao_charge": 1.12, "iao_charge_in_the_clean_stack": 1.08}, {"atom": "Ga215", "bonds_angstrom": {"N206": 1.866, "N203": 1.869, "N231": 1.878}, "bond_angles_degrees": [116.1, 116.4, 122.2], "iao_charge": 0.91, "iao_charge_in_the_clean_stack": 0.85}, {"atom": "Ga219", "bonds_angstrom": {"N208": 1.866, "N199": 1.871, "N235": 1.876}, "bond_angles_degrees": [115.3, 115.7, 121.8], "iao_charge": 0.9, "iao_charge_in_the_clean_stack": 0.85}], "distances_across_the_defect_angstrom": {"N195–N239": 1.26, "N195–N204": 1.39, "N204–N239": 2.31, "N195–N198": 2.89, "N204–N198": 3.33, "N198–N239": 3.34}, "new_bonds_angstrom": {"N131–Al179": 2.23, "N195–N204": 1.39, "N195–N239": 1.26, "N198–H321": 1.01}, "broken_bonds_angstrom": {"Al179–N195": 4.03, "N195–Ga215": 3.83, "N195–Ga219": 3.0, "N239–Ga246": 2.97}, "largest_move_of_a_host_atom_angstrom": {"within 5 Å": 2.03, "beyond": 0.21}, "localised_orbitals": [{"eV": 1.36, "spin": "both", "filling": 0.0, "share_on_the_near_atoms": 0.83, "largest_shares": {"N195": 0.3, "N239": 0.25, "N204": 0.08, "Ga246": 0.06}}], "included_correction_for_periodic_images_eV": 1.35}, {"charge": "+3", "net_spin_moment_mu_B": 1, "atoms": [{"atom": "H321", "bonds_angstrom": {"N198": 1.026}, "iao_charge": 0.29}, {"atom": "N195", "bonds_angstrom": {"N239": 1.411, "N204": 1.448}, "bond_angles_degrees": [119.6], "iao_charge": -0.1, "iao_charge_in_the_clean_stack": -0.91}, {"atom": "N204", "bonds_angstrom": {"N195": 1.448, "Al212": 1.957, "Ga216": 2.046, "Ga188": 2.157}, "bond_angles_degrees": [99.2, 101.8, 102.4, 109.2, 118.6, 123.7], "iao_charge": -0.58, "iao_charge_in_the_clean_stack": -0.91}, {"atom": "N198", "bonds_angstrom": {"H321": 1.026, "Al210": 1.881, "Ga182": 1.948, "Ga218": 1.955}, "bond_angles_degrees": [103.2, 106.0, 107.8, 110.6, 112.6, 115.6], "iao_charge": -0.89, "iao_charge_in_the_clean_stack": -0.91}, {"atom": "N239", "bonds_angstrom": {"N195": 1.411, "Ga252": 1.991, "Al243": 2.005, "Ga246": 2.273}, "bond_angles_degrees": [98.8, 102.5, 108.5, 109.8, 110.2, 125.9], "iao_charge": -0.55, "iao_charge_in_the_clean_stack": -0.91}, {"atom": "Al179", "bonds_angstrom": {"N175": 1.838, "N167": 1.838, "N171": 1.841, "N131": 2.273}, "bond_angles_degrees": [93.6, 93.7, 93.8, 119.1, 119.7, 120.0], "iao_charge": 1.12, "iao_charge_in_the_clean_stack": 1.08}, {"atom": "Ga215", "bonds_angstrom": {"N206": 1.871, "N231": 1.875, "N203": 1.876}, "bond_angles_degrees": [116.3, 117.1, 121.1], "iao_charge": 0.91, "iao_charge_in_the_clean_stack": 0.85}, {"atom": "Ga219", "bonds_angstrom": {"N208": 1.867, "N235": 1.871, "N199": 1.887}, "bond_angles_degrees": [114.8, 116.1, 119.9], "iao_charge": 0.89, "iao_charge_in_the_clean_stack": 0.85}], "distances_across_the_defect_angstrom": {"N195–N239": 1.41, "N195–N204": 1.45, "N204–N239": 2.47, "N195–N198": 2.81, "N198–N239": 3.27, "N204–N198": 3.29}, "new_bonds_angstrom": {"N131–Al179": 2.27, "N195–N204": 1.45, "N195–N239": 1.41, "N198–H321": 1.03}, "broken_bonds_angstrom": {"Al179–N195": 4.03, "N195–Ga215": 3.72, "N195–Ga219": 3.0}, "largest_move_of_a_host_atom_angstrom": {"within 5 Å": 2.01, "beyond": 0.19}, "hirshfeld_spins": {"N195": 0.51, "N239": 0.13, "N204": 0.1}, "hyperfine_couplings_MHz": [{"atom": "Ga246", "isotope": "Ga-69", "isotropic": 141.7, "principal_values": [126.0, 126.3, 172.6]}, {"atom": "N195", "isotope": "N-14", "isotropic": 39.8, "principal_values": [5.2, 5.7, 108.5]}, {"atom": "Al212", "isotope": "Al-27", "isotropic": 49.8, "principal_values": [45.9, 46.4, 57.1]}, {"atom": "H321", "isotope": "H-1", "isotropic": -11.9, "principal_values": [-28.4, -27.7, 20.2]}], "localised_orbitals": [{"eV": -0.46, "spin": "up", "filling": 1.0, "share_on_the_near_atoms": 0.81, "largest_shares": {"N195": 0.3, "N239": 0.19, "N204": 0.13}}, {"eV": 1.98, "spin": "down", "filling": 0.0, "share_on_the_near_atoms": 0.74, "largest_shares": {"N195": 0.35, "N239": 0.1, "N204": 0.08, "Ga219": 0.07}}], "included_correction_for_periodic_images_eV": 0.75}, {"charge": "+2", "net_spin_moment_mu_B": 0, "atoms": [{"atom": "H321", "bonds_angstrom": {"N198": 1.066}, "iao_charge": 0.3}, {"atom": "N195", "bonds_angstrom": {"N239": 1.521, "N204": 1.553}, "bond_angles_degrees": [115.1], "iao_charge": -0.32, "iao_charge_in_the_clean_stack": -0.91}, {"atom": "N204", "bonds_angstrom": {"N195": 1.553, "Al212": 1.91, "Ga216": 2.034, "Ga188": 2.067}, "bond_angles_degrees": [99.1, 102.8, 105.3, 109.0, 116.4, 123.1], "iao_charge": -0.61, "iao_charge_in_the_clean_stack": -0.91}, {"atom": "N198", "bonds_angstrom": {"H321": 1.066, "Al210": 1.878, "Ga182": 1.935, "Ga218": 1.946}, "bond_angles_degrees": [104.1, 106.9, 108.9, 109.8, 111.9, 114.6], "iao_charge": -0.9, "iao_charge_in_the_clean_stack": -0.91}, {"atom": "N239", "bonds_angstrom": {"N195": 1.521, "Al243": 1.946, "Ga252": 1.972, "Ga246": 2.128}, "bond_angles_degrees": [102.0, 103.5, 106.4, 109.2, 110.4, 124.5], "iao_charge": -0.59, "iao_charge_in_the_clean_stack": -0.91}, {"atom": "Al179", "bonds_angstrom": {"N175": 1.828, "N171": 1.834, "N167": 1.835}, "bond_angles_degrees": [119.7, 119.9, 120.3], "iao_charge": 1.13, "iao_charge_in_the_clean_stack": 1.08}, {"atom": "Ga215", "bonds_angstrom": {"N206": 1.873, "N231": 1.875, "N203": 1.88}, "bond_angles_degrees": [115.8, 117.7, 120.2], "iao_charge": 0.91, "iao_charge_in_the_clean_stack": 0.85}, {"atom": "Ga219", "bonds_angstrom": {"N208": 1.887, "N235": 1.891, "N199": 1.968}, "bond_angles_degrees": [107.9, 112.4, 116.7], "iao_charge": 0.82, "iao_charge_in_the_clean_stack": 0.85}], "distances_across_the_defect_angstrom": {"N195–N239": 1.52, "N195–N204": 1.55, "N204–N239": 2.59, "N195–N198": 2.74, "N198–N239": 3.24, "N204–N198": 3.28}, "new_bonds_angstrom": {"N195–N204": 1.55, "N195–N239": 1.52, "N198–H321": 1.07}, "broken_bonds_angstrom": {"Al179–N195": 3.85, "N195–Ga215": 3.58, "N195–Ga219": 2.67}, "largest_move_of_a_host_atom_angstrom": {"within 5 Å": 1.87, "beyond": 0.15}, "localised_orbitals": [{"eV": 0.49, "spin": "both", "filling": 1.0, "share_on_the_near_atoms": 0.87, "largest_shares": {"N195": 0.41, "N239": 0.12, "N204": 0.09}}, {"eV": 2.57, "spin": "both", "filling": 0.0, "share_on_the_near_atoms": 0.37, "largest_shares": {"Ga215": 0.2, "Ga219": 0.17, "N195": 0.09, "N199": 0.05}}], "included_correction_for_periodic_images_eV": 0.32}, {"charge": "+1", "net_spin_moment_mu_B": 1, "atoms": [{"atom": "H321", "bonds_angstrom": {"N198": 1.02}, "iao_charge": 0.29}, {"atom": "N195", "bonds_angstrom": {"Al179": 1.906, "Ga219": 1.942, "Ga215": 1.943}, "bond_angles_degrees": [114.7, 116.2, 116.2], "iao_charge": -0.63, "iao_charge_in_the_clean_stack": -0.91}, {"atom": "N204", "bonds_angstrom": {"Al212": 1.897, "Ga216": 1.943, "Ga188": 1.955}, "bond_angles_degrees": [113.2, 115.4, 118.4], "iao_charge": -0.64, "iao_charge_in_the_clean_stack": -0.91}, {"atom": "N198", "bonds_angstrom": {"H321": 1.02, "Al210": 1.911, "Ga218": 1.966, "Ga182": 1.972}, "bond_angles_degrees": [105.7, 107.3, 109.2, 109.2, 111.3, 113.8], "iao_charge": -0.87, "iao_charge_in_the_clean_stack": -0.91}, {"atom": "N239", "bonds_angstrom": {"Al243": 1.907, "Ga252": 1.954, "Ga246": 1.957}, "bond_angles_degrees": [114.9, 116.7, 116.8], "iao_charge": -0.64, "iao_charge_in_the_clean_stack": -0.91}], "distances_across_the_defect_angstrom": {"N198–N239": 3.43, "N195–N198": 3.46, "N204–N198": 3.54, "N204–N239": 3.58, "N195–N239": 3.59, "N195–N204": 3.61}, "new_bonds_angstrom": {"N198–H321": 1.02}, "largest_move_of_a_host_atom_angstrom": {"within 5 Å": 0.27, "beyond": 0.03}, "hirshfeld_spins": {"N204": 0.75, "N195": 0.75, "N239": -0.73}, "hyperfine_couplings_MHz": [{"atom": "N195", "isotope": "N-14", "isotropic": 29.2, "principal_values": [-9.7, -8.8, 106.0]}, {"atom": "N204", "isotope": "N-14", "isotropic": 29.0, "principal_values": [-9.7, -9.1, 105.9]}, {"atom": "N239", "isotope": "N-14", "isotropic": -27.6, "principal_values": [-103.4, 10.0, 10.7]}, {"atom": "H321", "isotope": "H-1", "isotropic": 0.1, "principal_values": [-16.5, 5.4, 11.3]}], "localised_orbitals": [{"eV": 1.16, "spin": "down", "filling": 0.0, "share_on_the_near_atoms": 0.82, "largest_shares": {"N204": 0.33, "N195": 0.33}}, {"eV": 1.39, "spin": "up", "filling": 0.0, "share_on_the_near_atoms": 0.8, "largest_shares": {"N239": 0.67}}, {"eV": 1.67, "spin": "down", "filling": 0.0, "share_on_the_near_atoms": 0.83, "largest_shares": {"N195": 0.36, "N204": 0.36}}], "included_correction_for_periodic_images_eV": 0.1}, {"charge": "0", "net_spin_moment_mu_B": 2, "atoms": [{"atom": "H321", "bonds_angstrom": {"N204": 1.024}, "iao_charge": 0.31}, {"atom": "N195", "bonds_angstrom": {"Al179": 1.896, "Ga215": 1.932, "Ga219": 1.936}, "bond_angles_degrees": [115.1, 116.0, 116.3], "iao_charge": -0.65, "iao_charge_in_the_clean_stack": -0.91}, {"atom": "N204", "bonds_angstrom": {"H321": 1.024, "Al212": 1.903, "Ga216": 1.96, "Ga188": 1.965}, "bond_angles_degrees": [103.8, 104.9, 109.1, 111.4, 113.0, 114.0], "iao_charge": -0.88, "iao_charge_in_the_clean_stack": -0.91}, {"atom": "N198", "bonds_angstrom": {"Al210": 1.834, "Ga218": 1.887, "Ga182": 1.893}, "bond_angles_degrees": [108.8, 111.3, 114.5], "iao_charge": -0.95, "iao_charge_in_the_clean_stack": -0.91}, {"atom": "N239", "bonds_angstrom": {"Al243": 1.895, "Ga246": 1.94, "Ga252": 1.944}, "bond_angles_degrees": [115.1, 117.0, 117.1], "iao_charge": -0.65, "iao_charge_in_the_clean_stack": -0.91}], "distances_across_the_defect_angstrom": {"N204–N198": 3.38, "N198–N239": 3.41, "N204–N239": 3.43, "N195–N198": 3.45, "N195–N204": 3.45, "N195–N239": 3.58}, "new_bonds_angstrom": {"N204–H321": 1.02}, "largest_move_of_a_host_atom_angstrom": {"within 5 Å": 0.25, "beyond": 0.02}, "hirshfeld_spins": {"N195": 0.72, "N239": 0.71, "N198": 0.13}, "hyperfine_couplings_MHz": [{"atom": "N195", "isotope": "N-14", "isotropic": 16.0, "principal_values": [-2.8, -2.6, 53.4]}, {"atom": "N239", "isotope": "N-14", "isotropic": 16.0, "principal_values": [-2.6, -2.5, 53.1]}, {"atom": "N198", "isotope": "N-14", "isotropic": 8.3, "principal_values": [4.7, 5.0, 15.3]}, {"atom": "N199", "isotope": "N-14", "isotropic": 2.4, "principal_values": [1.2, 1.2, 4.6]}], "localised_orbitals": [{"eV": -0.06, "spin": "up", "filling": 1.0, "share_on_the_near_atoms": 0.4, "largest_shares": {"N198": 0.3}}, {"eV": 0.23, "spin": "down", "filling": 1.0, "share_on_the_near_atoms": 0.74, "largest_shares": {"N198": 0.51}}, {"eV": 1.69, "spin": "down", "filling": 0.0, "share_on_the_near_atoms": 0.81, "largest_shares": {"N239": 0.32, "N195": 0.27, "N198": 0.11}}, {"eV": 2.03, "spin": "down", "filling": 0.0, "share_on_the_near_atoms": 0.82, "largest_shares": {"N195": 0.39, "N239": 0.33}}], "included_correction_for_periodic_images_eV": 0.0}, {"charge": "−1", "net_spin_moment_mu_B": 1, "atoms": [{"atom": "H321", "bonds_angstrom": {"N204": 1.027}, "iao_charge": 0.32}, {"atom": "N195", "bonds_angstrom": {"Al179": 1.889, "Ga215": 1.93, "Ga219": 1.933}, "bond_angles_degrees": [114.8, 116.8, 117.5], "iao_charge": -0.63, "iao_charge_in_the_clean_stack": -0.91}, {"atom": "N204", "bonds_angstrom": {"H321": 1.027, "Al212": 1.902, "Ga188": 1.951, "Ga216": 1.958}, "bond_angles_degrees": [103.6, 107.3, 109.6, 110.1, 112.1, 113.6], "iao_charge": -0.88, "iao_charge_in_the_clean_stack": -0.91}, {"atom": "N198", "bonds_angstrom": {"Al210": 1.816, "Ga182": 1.861, "Ga218": 1.87}, "bond_angles_degrees": [110.8, 113.2, 114.9], "iao_charge": -0.99, "iao_charge_in_the_clean_stack": -0.91}, {"atom": "N239", "bonds_angstrom": {"Al243": 1.815, "Ga252": 1.868, "Ga246": 1.876}, "bond_angles_degrees": [112.6, 114.5, 115.6], "iao_charge": -0.99, "iao_charge_in_the_clean_stack": -0.91}], "distances_across_the_defect_angstrom": {"N204–N239": 3.33, "N198–N239": 3.41, "N204–N198": 3.43, "N195–N204": 3.47, "N195–N239": 3.5, "N195–N198": 3.51}, "new_bonds_angstrom": {"N204–H321": 1.03}, "largest_move_of_a_host_atom_angstrom": {"within 5 Å": 0.26, "beyond": 0.05}, "hirshfeld_spins": {"N195": 0.73}, "hyperfine_couplings_MHz": [{"atom": "N195", "isotope": "N-14", "isotropic": 33.0, "principal_values": [-5.4, -4.9, 109.4]}, {"atom": "Al179", "isotope": "Al-27", "isotropic": -27.7, "principal_values": [-29.6, -28.9, -24.7]}, {"atom": "N199", "isotope": "N-14", "isotropic": 4.8, "principal_values": [2.7, 2.7, 9.0]}, {"atom": "H321", "isotope": "H-1", "isotropic": 0.5, "principal_values": [-3.5, -3.0, 7.9]}], "localised_orbitals": [{"eV": 0.42, "spin": "down", "filling": 1.0, "share_on_the_near_atoms": 0.71, "largest_shares": {"N198": 0.28, "N239": 0.25}}, {"eV": 0.42, "spin": "up", "filling": 1.0, "share_on_the_near_atoms": 0.7, "largest_shares": {"N198": 0.29, "N239": 0.27}}, {"eV": 0.86, "spin": "up", "filling": 1.0, "share_on_the_near_atoms": 0.77, "largest_shares": {"N239": 0.34, "N198": 0.32}}, {"eV": 0.96, "spin": "down", "filling": 1.0, "share_on_the_near_atoms": 0.78, "largest_shares": {"N239": 0.35, "N198": 0.32}}, {"eV": 2.27, "spin": "down", "filling": 0.0, "share_on_the_near_atoms": 0.83, "largest_shares": {"N195": 0.67}}], "included_correction_for_periodic_images_eV": 0.09, "near_atoms_angstrom": {"H321": [0.43, 0.24, -0.09], "N204": [1.24, 0.77, -0.45], "N198": [-0.46, -2.21, -0.48], "N239": [-0.45, -0.17, 2.26], "N195": [-2.23, 0.82, -0.59], "Ga188": [1.16, 0.69, -2.4], "Ga216": [2.79, -0.24, 0.19], "Al212": [1.17, 2.56, 0.19], "Ga252": [1.14, 0.69, 2.72], "N175": [-0.45, -0.21, -3.01], "Ga182": [-0.43, -2.07, -2.33], "Ga218": [1.13, -2.96, 0.16], "Al179": [-2.01, 0.69, -2.46], "Ga219": [-2.0, 2.57, 0.21], "Ga246": [-0.43, -2.0, 2.67], "Al243": [-1.98, 0.69, 2.73], "N228": [1.18, 2.55, 2.07], "Al210": [-1.98, -2.97, 0.16], "Ga215": [-3.61, -0.26, 0.2]}}, {"charge": "−2", "net_spin_moment_mu_B": 0, "atoms": [{"atom": "H321", "bonds_angstrom": {"N195": 1.03}, "iao_charge": 0.34}, {"atom": "N195", "bonds_angstrom": {"H321": 1.03, "Al179": 1.895, "Ga215": 1.945, "Ga219": 1.948}, "bond_angles_degrees": [106.3, 106.4, 107.7, 110.7, 112.6, 112.7], "iao_charge": -0.88, "iao_charge_in_the_clean_stack": -0.91}, {"atom": "N204", "bonds_angstrom": {"Al212": 1.805, "Ga188": 1.855, "Ga216": 1.86}, "bond_angles_degrees": [110.7, 114.5, 116.4], "iao_charge": -0.99, "iao_charge_in_the_clean_stack": -0.91}, {"atom": "N198", "bonds_angstrom": {"Al210": 1.803, "Ga182": 1.856, "Ga218": 1.862}, "bond_angles_degrees": [110.5, 114.6, 116.2], "iao_charge": -0.99, "iao_charge_in_the_clean_stack": -0.91}, {"atom": "N239", "bonds_angstrom": {"Al243": 1.801, "Ga246": 1.859, "Ga252": 1.86}, "bond_angles_degrees": [114.1, 117.0, 117.1], "iao_charge": -0.99, "iao_charge_in_the_clean_stack": -0.91}], "distances_across_the_defect_angstrom": {"N195–N198": 3.36, "N195–N204": 3.36, "N195–N239": 3.39, "N198–N239": 3.47, "N204–N239": 3.48, "N204–N198": 3.55}, "new_bonds_angstrom": {"N195–H321": 1.03}, "largest_move_of_a_host_atom_angstrom": {"within 5 Å": 0.21, "beyond": 0.09}, "localised_orbitals": [{"eV": 0.71, "spin": "both", "filling": 1.0, "share_on_the_near_atoms": 0.7, "largest_shares": {"N239": 0.19, "N204": 0.18, "N198": 0.17, "H321": 0.03}}, {"eV": 1.27, "spin": "both", "filling": 1.0, "share_on_the_near_atoms": 0.79, "largest_shares": {"N204": 0.32, "N198": 0.31}}, {"eV": 1.33, "spin": "both", "filling": 1.0, "share_on_the_near_atoms": 0.78, "largest_shares": {"N239": 0.41, "N198": 0.14, "N204": 0.13}}], "included_correction_for_periodic_images_eV": 0.37}], "hydrogen's_vibrations_in_r²SCAN": {"charge": "−1", "stretches_with_only_that_bond's_atoms_moving_per_cm": [{"bond": "N204–H321", "length_angstrom": 1.029, "with_H": {"harmonic": 3301, "anharmonic_fundamental": 3128}, "with_D": {"harmonic": 2412, "anharmonic_fundamental": 2319}}], "harmonic_modes_of_its_H_with_all_other_atoms_held_per_cm": [930, 1023, 3196], "their_zero_point_energy_eV": {"H": 0.319, "D": 0.226}}, "higher_forms_with_the_passivant": {"charge +4": {"r²SCAN": [{"eV_higher": 1.56, "net_spin_moment_mu_B": 0, "new_bonds_angstrom": {"N131–Al179": 2.04, "N175–H321": 1.04, "N195–N204": 1.42, "N195–N239": 1.28}, "broken_bonds_angstrom": {"Ga115–N131": 2.43, "Ga159–N175": 2.88, "Al179–N195": 4.11, "N195–Ga215": 3.8, "N195–Ga219": 3.05, "N239–Ga246": 2.87}}, {"eV_higher": 2.58, "net_spin_moment_mu_B": 0, "new_bonds_angstrom": {"N131–Al179": 2.3, "N195–N204": 1.41, "N195–N239": 1.28, "N226–H321": 1.04}, "broken_bonds_angstrom": {"Al179–N195": 3.97, "N195–Ga215": 3.77, "N195–Ga219": 2.99, "N226–Ga250": 2.6, "N239–Ga246": 2.92}}, {"eV_higher": 2.74, "net_spin_moment_mu_B": 0, "new_bonds_angstrom": {"N131–Al179": 2.28, "N195–N204": 1.4, "N195–N239": 1.3, "N231–H321": 1.02, "Ga251–H321": 1.94}, "broken_bonds_angstrom": {"Al179–N195": 3.99, "N195–Ga215": 3.74, "N195–Ga219": 3.07, "N231–Ga251": 2.84, "N239–Ga246": 2.79}}]}, "charge +1": {"HSE06": [{"eV_higher": 0.02, "net_spin_moment_mu_B": 3, "new_bonds_angstrom": {"N204–H321": 1.02}}], "r²SCAN": [{"eV_higher": 0.02, "net_spin_moment_mu_B": 3, "new_bonds_angstrom": {"N204–H321": 1.02}}, {"eV_higher": 0.07, "net_spin_moment_mu_B": 3, "new_bonds_angstrom": {"N239–H321": 1.02}}, {"eV_higher": 1.65, "net_spin_moment_mu_B": 1, "new_bonds_angstrom": {"N195–N204": 1.46, "N195–N239": 1.44, "N198–H321": 1.05}, "broken_bonds_angstrom": {"Al179–N195": 3.52, "N195–Ga215": 3.38, "N195–Ga219": 2.97}}, {"eV_higher": 2.26, "net_spin_moment_mu_B": 1, "new_bonds_angstrom": {"N175–H321": 1.05}, "broken_bonds_angstrom": {"Ga159–N175": 2.47}}]}, "charge 0": {"HSE06": [{"eV_higher": 1.22, "net_spin_moment_mu_B": 0, "new_bonds_angstrom": {"N198–H321": 1.02}}], "r²SCAN": [{"eV_higher": 0.04, "net_spin_moment_mu_B": 2, "new_bonds_angstrom": {"N239–H321": 1.03}}, {"eV_higher": 0.72, "net_spin_moment_mu_B": 0, "new_bonds_angstrom": {"N198–H321": 1.03}}, {"eV_higher": 0.76, "net_spin_moment_mu_B": 0, "new_bonds_angstrom": {"N239–H321": 1.03}}]}, "charge −2": {"r²SCAN": [{"eV_higher": 0.09, "net_spin_moment_mu_B": 0, "new_bonds_angstrom": {"N239–H321": 1.03}}]}}, "run_times": ["r²SCAN relaxation in our DFT code, 56 runs (319 to 321 atoms): 90 to 1,110 s each on 16 vCPUs (AMD EPYC, AMD EPYC 9755, Intel Xeon, Intel Xeon 6975P-C, Intel Xeon Platinum 8488C).", "search of the defect's forms with the learned potential PET-MAD, 6 runs (319 to 321 atoms): 154 to 409 s each on 16 vCPUs (AMD EPYC, Intel Xeon).", "r²SCAN single point with a search for lower states in our DFT code, 15 runs (319 to 321 atoms): 120 to 683 s each on 32 vCPUs (AMD EPYC, Intel Xeon).", "r²SCAN rough single points on the proposed forms in our DFT code, 11 runs (319 to 321 atoms): 144 to 809 s each on 16 vCPUs (AMD EPYC, Intel Xeon, Intel Xeon 6975P-C).", "r²SCAN relaxation in our DFT code, 35 runs (319 to 321 atoms): 126 to 824 s each on 32 vCPUs (AMD EPYC, AMD EPYC 9755, Intel Xeon).", "relaxations with a learned potential, and not DFT, 30 runs (319 to 321 atoms): 7 to 21 s each on one shared H100.", "HSE06 relaxation in our DFT code, 11 runs (319 to 320 atoms): 226 to 1,849 s each on 32 vCPUs (AMD EPYC, Intel Xeon).", "HSE06 single point with a search for lower states in our DFT code, 4 runs (320 to 321 atoms): 48 to 52 s each on one H200.", "HSE06 single point with a search for lower states in our DFT code, 15 runs (319 to 320 atoms): 54 to 196 s each on one H100.", "HISS single point with a search for lower states in our DFT code, 15 runs (319 to 320 atoms): 68 to 215 s each on one H100.", "HISS single point with a search for lower states in our DFT code (320 atoms): 78 s on one H200.", "TASK single point with a search for lower states in our DFT code, 15 runs (319 to 320 atoms): 15 to 43 s each on one H100.", "TASK single point with a search for lower states in our DFT code (320 atoms): 158 s on 32 vCPUs (AMD EPYC).", "r²SCAN relaxation in our DFT code, 51 runs (320 atoms): 11 to 34 s each on one H100.", "r²SCAN single point with a search for lower states in our DFT code, 7 runs (320 atoms): 15 to 37 s each on one H100.", "HSE06 relaxation in our DFT code, 11 runs (320 atoms): 18 to 64 s each on one H100.", "r²SCAN displacements of hydrogen in our DFT code (320 atoms): 1,469 s on 32 vCPUs (AMD EPYC 9755).", "HSE06 relaxation in our DFT code, 6 runs (321 atoms): 16 to 29 s each on one H200."]}